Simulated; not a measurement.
{"formula": "Sm3TaO7", "space_group": "C222_1", "property": "Bader charges", "method": {"name": "r²SCAN, with Bader's analysis of the density", "program": "our DFT code", "known_error": "In our tests on ten compounds of lanthanides with 4f in the core, our DFT code's charge on the lanthanide was 0.03 to 0.08 e higher than VASP's, and no other element's differed by more."}, "notes": ["Sites are numbered by element in the order of the structure's list, and are given only where an element's atoms differ by 0.05 e or more.", "A Bader charge is not an oxidation state: in a salt it's usually smaller, and in an alloy it also counts how the atoms share the space.", "Our own script averages the atoms' charges, and gives any maximum of the density on a bond between two like atoms of a non-metal or metalloid to those atoms.", "The values leave out spin–orbit coupling.", "The remaining notes are on the crystal's structure and ground state.", "Sm is calculated as trivalent, with its 4f electrons held in the core, so their moment and levels are left out. Its PAW file is pslibrary's, regenerated with an added f projector that was set by agreement with VASP.", "Sm's empty 4f level may really lie below the conduction band, and narrow the gap.", "The gap in r²SCAN is usually too narrow, unless a real 4f level lies inside it.", "With spin–orbit coupling a gap in r²SCAN is usually too narrow, so it needn't be nearer the real one than the gap without.", "The ground state's values with spin–orbit coupling are our DFT code's without it, plus the changes that VASP finds in r²SCAN, since our DFT code can't add it with our PAW files that hold 4f electrons in the core."], "caution": "The crystal's structure or ground state is in some doubt; see the notes after the results.", "values": {"mean_charges_e": {"Sm": 2.21, "Ta": 3.03, "O": -1.38}, "charges_of_unlike_sites_e": {"O1": -1.44, "O2": -1.35, "O3": -1.42, "O4": -1.34, "O5": -1.38}, "mean_basin_volumes_Å3": {"Sm": 15.4, "Ta": 9.1, "O": 14.3}}, "structure": {"cell": {"a": 7.666, "b": 10.71, "c": 7.57}, "sites": [["Sm", "4a", 0.0338, 0, 0], ["Sm", "8c", 0.2325, 0.2687, 0.7588], ["Ta", "4a", 0.5016, 0, 0], ["O", "4b", 0, 0.1294, 0.25], ["O", "4b", 0, 0.5619, 0.25], ["O", "4b", 0, 0.8624, 0.25], ["O", "8c", 0.1758, 0.3733, 0.0412], ["O", "8c", 0.2013, 0.3787, 0.477]], "relaxed_in": "r²SCAN", "starting_structure": "a measured one from the Crystallography Open Database"}, "ground_state": {"method": "r²SCAN", "program": "our DFT code", "energy_above_hull_meV_per_atom": 0, "magnetic_order_without_4f_moments": "none"}, "notes_on_the_results": {"notes": ["The remaining notes are on the crystal's structure and ground state.", "The ground state's band edges weren't searched for again with spin–orbit coupling, so its gap with that may be too wide."]}, "run_times": {"this_property": ["Our DFT code, r²SCAN single point with Bader charges (22 atoms, 128 k-points): 51 s on 4 vCPUs (AMD EPYC)."]}}